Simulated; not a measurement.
{"formula": "Cs2Ge4O7", "space_group": "P-3m1", "property": "electric field gradients and quadrupole couplings", "method": {"name": "r²SCAN", "program": "dft", "known_error": "In our tests on 74 crystals, 83 quadrupole couplings of various elements lay typically 10% from the measured ones, and within 25% four times in five, though small ones can be far off."}, "notes": ["The gradients are for atoms at rest. Vzz is the tensor's principal value of largest size. A coupling is the size of eQVzz/h, for the isotope's tabulated quadrupole moment Q (Stone, IAEA, INDC(NDS)-0833, 2021). A site's number counts its element's sites in the structure's order.", "The remaining notes are on the crystal's structure and ground state.", "The gap in r²SCAN is typically 20 to 30% too narrow, by our tests."], "values": {"sites": {"Cs": {"Vzz_1e21_V_per_m2": 3.26, "asymmetry": 0.0, "isotope": "133Cs", "quadrupole_coupling_size_MHz": 0.27, "highest_NQR_line_MHz": 0.058}, "Ge1": {"Vzz_1e21_V_per_m2": 4.52, "asymmetry": 0.0, "isotope": "73Ge", "quadrupole_coupling_size_MHz": 21.4, "highest_NQR_line_MHz": 3.57}, "Ge2": {"Vzz_1e21_V_per_m2": -15.6, "asymmetry": 0.0, "isotope": "73Ge", "quadrupole_coupling_size_MHz": 74.1, "highest_NQR_line_MHz": 12.3}, "O1": {"Vzz_1e21_V_per_m2": 14.6, "asymmetry": 0.0, "Vzz_axis": "along c (towards a neighbouring Ge)", "isotope": "17O", "quadrupole_coupling_size_MHz": 9.07, "highest_NQR_line_MHz": 2.72}, "O2": {"Vzz_1e21_V_per_m2": 10.1, "asymmetry": 0.54, "Vzz_axis": "at right angles to c", "isotope": "17O", "quadrupole_coupling_size_MHz": 6.28, "highest_NQR_line_MHz": 1.79}}}, "structure": {"cell": {"a": 5.615, "c": 8.933}, "sites": [["Cs", "2d", "1/3", "2/3", 0.401], ["Ge", "2c", 0, 0, 0.1937], ["Ge", "2d", "1/3", "2/3", 0.8597], ["O", "1a", 0, 0, 0], ["O", "6i", 0.1698, 0.8302, 0.7387]], "relaxed_in": "r²SCAN", "starting_structure": "a guess, made by putting other elements into another crystal's structure, and relaxing or resizing it with learned potentials"}, "ground_state": {"method": "r²SCAN", "program": "dft", "energy_above_hull_meV_per_atom": 0, "magnetic_order": "none"}, "notes_on_the_results": {"notes": ["By Löwdin's projections, O1's p orbital along the axis of Vzz holds 1.49 electrons, and the two across it 1.84 each on average; O2's p orbital along the axis of Vzz holds 1.50 electrons, and the two across it 1.75 each on average. These counts move charge from anions to cations, so they compare only between sites with like neighbours, and to about 0.03 electron. In our tests such counts followed large changes of a gradient, but not always those of about 10%."]}, "run_times": {"this_property": ["r²SCAN single point with electric field gradients (13 atoms, 240 k-points): 19 s on 4 vCPUs (Intel Xeon).", "r²SCAN single point (13 atoms, 240 k-points): 23 s on 4 vCPUs (Intel Xeon).", "Together these used 2.8 vCPU-minutes."]}}